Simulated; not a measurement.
{"formula": "Ba3TaO6", "space_group": "C2/m", "property": "magnetic ground state among collinear orders", "method": {"name": "r²SCAN", "program": "dft", "known_error": "On oxides and halides that come out as metals without a U in our tests, it told rightly whether a magnet has a net moment or is an antiferromagnet in 25 of 44, and gave moments to 32 of 38 that have no magnetic order. Its competing phases and elements may have used one too. Put on one zero, their energies agreed within 0.13 meV per atom in nine of ten, but about one magnetic run in fifty ended in another state."}, "notes": ["The moments are spins alone, and a site's is that within a sphere whose radius is about 0.4 of its atom's shortest bond.", "A label such as O1 counts that element's sites, in the structure's order.", "The values with spin–orbit coupling rest on a further run, with no atom moved and the spins started along c. All the others leave it out.", "Without a U, r²SCAN can turn an insulating oxide or halide with moments into a metal.", "r²SCAN can give a metal moments that are too large, or that the real one lacks, and can choose the wrong order."], "caution": "Some of these results are doubtful; see the notes after them.", "structure": {"cell": {"a": 10.619, "b": 6.17, "c": 6.361, "beta": 122.88}, "sites": [["Ba", "2a", 0, 0, 0], ["Ba", "4i", 0.2412, 0, 0.7218], ["Ta", "2d", 0, 0.5, 0.5], ["O", "4i", 0.2928, 0, 0.1888], ["O", "8j", 0.064, 0.2738, 0.3538]], "relaxed_in": "r²SCAN", "starting_structure": "a calculated one from the Alexandria database"}, "values": {"magnetic_order": "ferromagnetic", "kind_of_order_is_decided_in_this_method": false, "net_moment_μB_per_formula_unit": 1.0, "magnetisation_T": 0.067, "site_moments_μB": {"O1": 0.25, "O2": 0.12}, "spin_polarisation_at_fermi_level_percent": -100, "whole_band_gap_of_the_insulating_spin_eV": 4.64, "with_spin_orbit": {"sizes_of_spin_moments_μB": {"O": {"from": 0.12, "to": 0.25}}, "net_spin_moment_μB_per_formula_unit": 0.99}, "without_it_on_the_same_k_points": {"sizes_of_spin_moments_μB": {"O": {"from": 0.12, "to": 0.25}}, "net_spin_moment_μB_per_formula_unit": 1.0}, "list_of_orders": [{"order": "parallel spins", "energy_meV_per_magnetic_atom": 0}, {"order": "spins opposed in half of the O1–O1 pairs at 3.71 Å, none at 4.02 Å and none at 5.31 Å", "energy_meV_per_magnetic_atom": 3.6}, {"order": "spins opposed in all of the O1–O1 pairs at 3.71 Å, none at 4.02 Å and none at 5.31 Å", "energy_meV_per_magnetic_atom": 6.1}, {"order": "spins opposed in none of the O1–O1 pairs at 3.71 Å, none at 4.02 Å and all at 5.31 Å", "energy_meV_per_magnetic_atom": 7.7}]}, "ground_state": {"method": "r²SCAN", "program": "dft", "energy_above_hull_meV_per_atom": 104}, "notes_on_the_results": {"notes": ["By their coarse meshes of k-points, the list's energies can be several meV off.", "The polarisation is averaged over about 0.1 eV, and is negative since it favours the minority spin.", "The magnetic order is undecided, since the lowest states are too close to rank with confidence. One of them has opposed spins and no net moment, and the values are for another.", "This is the lowest state found from 13 collinear starts. The list's distances and energies, per magnetic atom, are from rougher runs with fewer k-points, on the structure relaxed from parallel spins. With the two compared states relaxed and with the full k-points, the best other state lies 0.7 meV per magnetic atom higher. The list leaves out further states, from +10.3 up. The atoms that count as magnetic here are 1/3 of the O.", "It is a half-metal, with its gap in the majority spin."]}}